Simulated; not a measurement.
{"formula": "LiCrAmF6", "space_group": "P2_1/c", "property": "refractive index and optical absorption", "method": {"name": "r²SCAN+U by independent particles, moved to HSE06's gap, without excitons, local fields, phonons or spin–orbit coupling", "program": "dft", "known_error": "In our test on PbTe, whose gap spin–orbit coupling nearly closes, this method falsely made it a solar cell of 28% efficiency."}, "notes": ["Spin–orbit coupling, which is left out, splits a partly filled f shell, and may change the gap and this spectrum markedly.", "HSE06 can hold up moments and open a false gap in a compound that is really a metal, as many with one d electron or a mixed valence are.", "The onsets share the error of HSE06's gap. We have no test on such magnets, and in our tests on four magnetic dioxides of actinides HSE06 missed the measured gap by 0.3 eV on average.", "Coordinates of k are in the reciprocal axes of the conventional cell.", "The remaining notes are on the crystal's structure and ground state.", "Nearly all the compounds of Am from which the hull is built are copies of like elements' compounds, so a missing competing phase is likelier than usual.", "A partly filled 5f shell has several states in r²SCAN, and a calculation can end in one that is up to 0.1 eV per atom above the lowest, with another gap and another ranking of the magnetic orders. An order of the 5f electrons can distort a crystal far more here than it really does: in our tests it strained a cubic one by 3.5%. In our tests against measurement, r²SCAN bound trivalent americium too weakly, by about 0.8 eV for each Am atom, and tetravalent by 0.4. So it can make americium divalent where it really isn't.", "The ground state's moments on americium are the spins alone, without the orbital moments that spin–orbit coupling brings. In trivalent americium, the usual kind, the orbital moment cancels the spin, so americium may really have no moment.", "r²SCAN puts the filled 5f levels of americium too high and the empty ones too low, so the real gap may be much wider than r²SCAN's, as it was by 1.5 to 2 eV in our tests of three dioxides.", "With spin–orbit coupling a gap in r²SCAN+U is usually too narrow, so it needn't be nearer the real one than the gap without.", "r²SCAN+U can choose the wrong magnetic order, or give one to a crystal that really has none."], "caution": "Some of these results are doubtful; see the notes after them.", "structure": {"cell": {"a": 5.35, "b": 8.667, "c": 10.17, "beta": 93.09}, "sites": [["Li", "4e", 0.2037, 0.0803, 0.2603], ["Cr", "4e", 0.2931, 0.0827, 0.7406], ["Am", "4e", 0.2529, 0.7003, 0.5017], ["F", "4e", 0.0281, 0.0454, 0.8649], ["F", "4e", 0.0939, 0.2366, 0.6375], ["F", "4e", 0.1314, 0.5892, 0.1463], ["F", "4e", 0.3949, 0.2406, 0.3493], ["F", "4e", 0.4059, 0.5958, 0.86], ["F", "4e", 0.4735, 0.0402, 0.1318]], "relaxed_in": "r²SCAN+U (U = 1 eV on Cr)", "starting_structure": "a guess, made by putting other elements into another crystal's structure, with its cell estimated from like compounds, by learned potentials and a fit to DFT's volumes"}, "values": {"refractive_index_at_long_wavelengths": 3.29, "electronic_permittivity": 10.8, "refractive_index_at_589_nm": 1.23, "refractive_index_at_589_nm_by_polarisation": {"at 43° from a": 0.9, "along b": 1.35, "at 40° from c": 1.37}, "birefringence_at_long_wavelengths": 2.149, "birefringence_at_589_nm": 0.474, "abbe_number": null, "onset_of_direct_absorption_at_1_per_μm_eV": 0.47, "onset_above_band_gap_eV": 0.01, "onset_of_direct_absorption_at_10_per_μm_eV": 0.52, "direct_absorption_at_589_nm_per_μm": 0, "efficiency_of_an_ideal_solar_cell_0.5_μm_thick_by_direct_absorption_percent": 9.1}, "ground_state": {"method": "r²SCAN+U", "program": "dft", "energy_above_hull_meV_per_atom": 53, "magnetic_order": "ferromagnetic"}, "notes_on_the_results": {"notes": ["Spin–orbit coupling takes much of r²SCAN+U's gap, so this spectrum, which lacks it, may be far from the real one.", "Every transition is moved up by 0.28 eV, which makes the least direct gap 0.46 eV, as in HSE06. That is also its band gap.", "The transition across r²SCAN+U's least direct gap, at the zone-boundary point k = (0.5, 0, 0), is forbidden or nearly so: its Kane energy 2|p|²/m is under 0.01 eV. No transition at that point up to 3.0 eV higher has a mean Kane energy of 1 eV. But absorption is strong just above that gap, so the transition across the least direct gap doesn't describe the edge.", "The polarisations' onsets lie close together: their spread, from where one reaches 1 per μm to where all do, is 0.05 eV.", "Up to 7 eV, the mean ε₂, smoothed by 0.1 eV, has peaks of 23 at 0.6 eV, 2.2 at 1.4 eV and 0.96 at 4.5 eV.", "The mean index rises by 0.5877 from 656 to 486 nm, for an Abbe number of 0.4, which doesn't count, since the crystal absorbs at or near those wavelengths.", "Sunlight (AM1.5G) offers 66.8 mA/cm² above the band gap of 0.46 eV, of which a film 500 nm thick on a mirror, with no reflection at its front, absorbs 49.8. With only the radiative loss of a perfect absorber with that gap, a film's efficiency would be 9.1%. That is as uncertain as the absorption near the edge.", "The shift exceeds the gap that it corrects, so the strength of the absorption near the edge is uncertain. Where that absorption is strong, the index is uncertain too, even at long wavelengths. In a magnet one shift for all transitions is crude, and those within an ion's own shell, which colour many such crystals, are missing. With Am, spin–orbit coupling could lower the edge by anything from almost nothing to about 1.2 eV, and no value from this spectrum is corrected for that. If p, d or f levels of Am form a band edge, spin–orbit coupling mixes them, which can brighten a weak or forbidden transition, though not one that parity forbids. r²SCAN+U misplaces the f levels of Am, so the transitions from or to them are unreliable.", "The remaining notes are on the crystal's structure and ground state.", "The crystal's relaxation began in space group P-31c with 18 atoms in the primitive cell, and didn't keep that symmetry.", "The lowest calculated mixture of competing phases rests on the fitted energy of Cr, with which that metal's compounds are usually off by 0.1 eV for each of its atoms, and seldom by over 0.3. Alloys and other metal-rich compounds of Cr are left out in r²SCAN+U, and one of them might lower the mixture."]}, "run_times": {"this_property": ["HSE06 single point with band energies, 3 runs (36 atoms, 16 k-points, bands at 5 k-points, spin-polarised): 40 to 75 min each on 16 vCPUs (Intel Xeon), summing to 2.8 h.", "PBEsol+U single point, 2 runs (36 atoms, 6 k-points, spin-polarised): 41 to 59 s each on 4 vCPUs (Intel Xeon).", "PBEsol+U search for the lowest filling of the orbitals (36 atoms, 6 k-points, spin-polarised, light settings): 11 min on 4 vCPUs (Intel Xeon).", "r²SCAN+U single point with independent-particle optics, 2 runs (36 atoms, 90 k-points, spin-polarised): 3.6 min (1 k-point for the optics, 109 empty bands) and 50 min (171 empty bands, k·p interpolation between the k-points) on 16 vCPUs (Intel Xeon).", "Together these used 61 vCPU-hours."]}}